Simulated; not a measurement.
{"formula": "CuMnGaSe3", "space_group": "Cm", "property": "effective masses", "method": {"name": "r²SCAN without spin–orbit coupling or phonons, as the bare bands' conductivity masses, averaged over each edge's carriers at 300 K", "program": "The DFT code and BoltzTraP2 26.3.1", "known_error": "We have no test on magnets, whose masses depend strongly on the functional."}, "notes": ["A carrier's mass is the harmonic mean over directions.", "The distance to the next band is the least at one k-point, among the states within 0.1 eV of the edge.", "The moments are held in their order, which a real crystal may have lost at 300 K. Another order, even of nearly the same energy, can halve or double a heavy mass.", "The remaining notes are on the crystal's structure and ground state.", "r²SCAN can choose the wrong magnetic order, or give one to a crystal that really has none."], "caution": "Some of these results are doubtful; see the notes after them.", "values": {"electron_mass_mₑ": 0.21, "electron_masses_by_direction_mₑ": {"along b": 0.15, "at 8° from the normal to the ab plane": 0.22, "at 8° from a": 0.29}, "electron_density_of_states_mass_mₑ": 0.2, "effective_density_of_conduction_states_at_300_K_per_cm3": 2.2e+18, "distance_to_the_next_conduction_band_of_its_spin_eV": 0.71, "hole_mass_mₑ": 0.91, "hole_masses_by_direction_mₑ": {"along b": 0.35, "at 2° from c": 2.6, "at 2° from the normal to the bc plane": 36}, "hole_density_of_states_mass_mₑ": 3.0, "effective_density_of_valence_states_at_300_K_per_cm3": 1.3e+20, "distance_to_the_next_valence_band_of_its_spin_eV": 0.23}, "structure": {"cell": {"a": 13.312, "b": 3.984, "c": 5.724, "beta": 115.42}, "sites": [["Cu", "2a", 0, 0, 0], ["Mn", "2a", 0.3331, 0, 0.3249], ["Ga", "2a", 0.6611, 0, 0.6381], ["Se", "2a", 0.1585, 0, 0.8938], ["Se", "2a", 0.5013, 0, 0.2332], ["Se", "2a", 0.8334, 0, 0.5933]], "relaxed_in": "r²SCAN", "starting_structure": "a calculated one, made by putting other elements into a structure from the Materials Project or the Crystallography Open Database and relaxing it with the learned potential PET-OMat"}, "ground_state": {"method": "r²SCAN", "program": "dft", "energy_above_hull_meV_per_atom": 22, "magnetic_order": "antiferromagnetic"}, "notes_on_the_results": {"notes": ["The gap of these bands, 0.71 eV, is well under HSE06's, 1.43, but HSE06 can overstate the gaps of such compounds, so either may be the nearer.", "The magnetic cell is twice as large as the crystal's primitive cell. That folds the bands, so the next band can be the same one, brought from another wavevector.", "The remaining notes are on the crystal's structure and ground state.", "Without a U, the gap in r²SCAN of a compound with moments on an open d shell can be several times too narrow."]}, "run_times": {"this_property": ["r²SCAN single point with band energies, 6 runs (12 atoms, 160 k-points, spin-polarised): from 25 s (bands at 1 k-point) to 1.7 min (bands at 320 k-points) on 16 vCPUs (AMD EPYC), summing to 6.8 min.", "BoltzTraP2, band interpolation and Boltzmann transport (12 atoms, 8 bands, 631 irreducible k-points): 15 s on 4 vCPUs (AMD EPYC).", "Together these used 1.8 vCPU-hours."]}}